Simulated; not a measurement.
{"material": "amorphous SiO₂/largely crystalline HfO₂ with an oxide layer of 75% Yb and 25% Sr", "family": "dipole layers between amorphous silica and largely crystalline hafnia", "design": {"dopant": "Yb", "codopant": "Sr", "share": 25}, "added_cations_1e14_per_cm2": {"Sr": 1.81, "Yb": 5.44}, "method": "Learned potentials made this structure. NEP89 quenched the two films, and PET-MAD relaxed them, and then, with every mass set to 25 u, melted the middle of the stack at 5000 K, held it at 3200 K for 4.5 ps, cooled it to 1400 K in 9 ps and then to 100 K, and relaxed it. r²SCAN in VASP at 420 eV (PAW, Γ point, dipole correction) then relaxed it for up to 12 steps, towards 0.12 eV/Å. Atoms tagged 0 stayed where the potentials put them, and those tagged 2 moved as one body. A threshold shift is the vacuum step of a blank, which is the same stack with a layer of HfO₂, less this stack's. The learned potential is poor for open 4f shells, so it melted Lu in place of Yb, and only the DFT relaxation tells the two apart. There Yb is trivalent, with its 4f electrons held in the core, so their levels are left out of the gap. Our DFT code has no PAW file of Eu, Gd or Yb with 4f in the core, so VASP calculated these cells. The undoped ones are our DFT code's.", "check_against_measurements": "This method missed its check: for six elements, differences between mean shifts were 0.32 V off, where 0.25 was allowed and predicting no change gives 0.44. That supports a large change's direction, and not its size. The other quantities are unchecked. Measured with Sr alone, in other stacks: the most negative of five caps of unknown dose (Kirsch et al., Applied Physics Letters, 2008), whose shifts were 0.25 to 0.6 V in size (Sivasubramani et al., VLSI Symposium 2007). No measured shift was compared for Yb.", "limits": "There is no silicon channel, gate metal or fixed charge, and the layer was put at the interface by hand. The potentials have no explicit long-range electrostatics. PET-MAD's energies favour large dipoles more than r²SCAN's do, so it probably exaggerates differences between layers. The slab's free faces can set its gap. The melt's height is fixed by an assumed volume for each oxide, which the added thickness mostly repeats.", "note": "This is one small glass. Its step scatters from glass to glass by 0.6 to 1.2 V, depending on the layer, so only the mean of many is a prediction. A state's shares are of its weight inside VASP's PAW spheres, and another division would give other shares.", "zero_of_the_shifts": "The blank only adds HfO₂ to HfO₂, which should shift nothing, yet its vacuum step lies 0.26 ± 0.05 V from that of the stack with no layer, for an unknown cause. So the zero of these shifts is unsure by about that much, and those from the blank were mostly more negative than the measured ones.", "threshold_shift_of_all_cells_V": {"mean": -0.468, "standard_error": 0.078, "cells": 127, "mean_from_the_stack_with_no_layer": -0.205}, "r2SCAN": {"vacuum_step_hafnia_less_silica_eV": -0.128, "slab_gap_eV": 3.971, "highest_filled_state_shares": {"O": 0.93, "Si": 0.0, "Hf": 0.07, "Yb": 0.0, "Sr": 0.0}, "lowest_empty_state_shares": {"O": 0.53, "Si": 0.35, "Hf": 0.02, "Yb": 0.07, "Sr": 0.03}, "threshold_shift_V": -1.392, "largest_force_left_eV_per_angstrom": 0.067, "dopants": {"Sr": {"effective_coordination_number": 5.27, "oxygen_bond_angstrom": 2.506, "share_of_its_oxygens_on_Si": 0.55, "share_of_its_oxygens_on_Hf": 0.45}, "Yb": {"effective_coordination_number": 5.05, "oxygen_bond_angstrom": 2.178, "share_of_its_oxygens_on_Si": 0.19, "share_of_its_oxygens_on_Hf": 0.81}}, "Si_O_Si_bridges": 45, "oxygens_on_one_Si": 6, "O_O_bonds": 0}, "structure_from_the_learned_potentials": {"cell_angstrom": [10.5, 10.5, 29.0], "elements": "O Si O Si O O O Si O O Si Si O O Si Si O Si O Si O O O O O O Si O O Si Si O Si O O O O O O O O O Si O Si Si Si Si O O O O O O O O Si Si O O O O Si Si O O Si O O O O Si O O Hf O Hf O O O O O O O Hf Hf O Hf O O O O O O O O O O O Hf O Hf O O O Hf Hf O Hf O Hf O O O O Hf O O O O O Hf Hf Hf O Hf O Hf O O O O O Hf Hf O Hf Hf Hf O Hf O Hf O Yb Yb O O O Yb Yb Sr Yb Yb Sr O O O O O O O O", "tags": "1001101011100111000101100011100111001000000110010111100010001011001111101211211111111112221221112222222121112221222121212221111122212112222111221111111111111111111", "positions_angstrom": [[5.46, 1.099, 11.93], [8.084, 5.656, 6.568], [2.458, 1.23, 7.764], [1.032, 1.137, 12.143], [4.302, 6.219, 9.947], [4.621, 7.228, 5.473], [2.364, 3.209, 9.841], [8.967, 0.831, 7.152], [6.641, 5.504, 11.458], [4.901, 7.076, 12.456], [2.788, 3.416, 11.394], [7.81, 8.662, 6.77], [7.625, 8.585, 8.403], [8.818, 7.095, 10.678], [5.503, 6.618, 11.012], [6.638, 9.21, 9.529], [8.011, 5.58, 8.197], [2.859, 3.557, 5.735], [8.404, 7.239, 6.241], [7.799, 4.313, 11.506], [5.014, 1.647, 7.211], [7.269, 10.166, 10.69], [7.066, 2.973, 11.07], [6.356, 9.006, 6.138], [0.539, 3.223, 7.933], [4.599, 8.04, 7.937], [5.564, 2.435, 11.036], [8.96, 4.629, 10.427], [5.957, 7.741, 14.882], [5.016, 5.669, 5.887], [3.93, 6.607, 8.363], [6.092, 7.947, 10.348], [1.193, 7.405, 9.215], [2.372, 4.598, 12.379], [9.648, 1.973, 6.204], [4.716, 5.544, 7.465], [1.012, 0.734, 10.539], [10.43, 6.488, 8.921], [6.643, 5.344, 5.803], [5.637, 10.237, 8.726], [2.336, 6.854, 8.121], [2.965, 3.714, 7.347], [6.07, 1.26, 8.358], [8.313, 3.827, 13.006], [5.184, 8.275, 13.585], [10.417, 3.417, 6.414], [4.815, 8.59, 6.407], [10.018, 7.94, 11.446], [9.85, 0.458, 8.447], [9.794, 9.432, 10.83], [6.662, 1.147, 15.518], [2.376, 2.08, 12.246], [1.068, 7.367, 10.891], [3.967, 4.629, 5.14], [7.546, 1.38, 7.711], [0.984, 8.976, 9.012], [6.776, 0.165, 12.162], [3.644, 0.997, 6.622], [3.87, 9.921, 6.192], [9.304, 4.615, 6.183], [4.44, 3.466, 11.536], [1.226, 3.705, 5.432], [9.007, 5.968, 9.484], [8.927, 2.243, 13.332], [8.76, 9.914, 6.365], [3.258, 1.998, 5.376], [0.129, 10.199, 9.66], [6.274, 9.425, 13.076], [5.445, 2.211, 9.472], [7.922, 1.034, 12.865], [10.087, 7.844, 13.025], [2.073, 2.758, 8.299], [8.201, 4.015, 16.477], [3.164, 9.164, 22.038], [8.246, 2.062, 16.639], [8.343, 0.042, 20.156], [1.411, 8.05, 22.323], [2.917, 4.888, 18.427], [9.956, 2.128, 17.871], [3.497, 2.209, 17.965], [7.361, 5.607, 18.435], [7.545, 0.385, 17.914], [4.927, 2.595, 20.198], [8.616, 6.588, 15.671], [3.336, 1.254, 19.737], [3.196, 6.444, 19.746], [6.387, 2.465, 17.926], [10.162, 0.136, 23.426], [8.411, 4.234, 23.852], [4.91, 4.234, 23.86], [8.716, 9.397, 16.353], [8.413, 1.428, 23.801], [1.414, 9.488, 23.85], [4.723, 7.922, 20.104], [9.228, 2.044, 14.876], [3.104, 7.486, 17.86], [10.161, 9.164, 22.037], [8.41, 9.486, 23.852], [4.911, 6.677, 23.803], [3.163, 5.384, 23.428], [10.159, 1.387, 21.842], [3.164, 0.133, 23.429], [1.408, 6.678, 23.795], [8.381, 2.609, 20.176], [1.408, 1.43, 23.799], [9.93, 1.327, 19.772], [2.298, 5.784, 16.446], [1.419, 2.212, 19.969], [6.662, 0.134, 23.428], [3.164, 3.914, 22.037], [8.41, 2.798, 22.326], [1.291, 9.313, 16.299], [6.658, 3.915, 22.039], [3.163, 1.387, 21.846], [4.912, 9.485, 23.856], [9.06, 5.657, 17.313], [6.656, 6.638, 21.846], [5.102, 0.119, 19.54], [6.659, 9.166, 22.036], [2.705, 10.045, 18.862], [10.161, 6.636, 21.842], [8.41, 8.049, 22.326], [6.66, 5.383, 23.43], [1.199, 8.664, 18.23], [5.031, 5.48, 19.87], [8.576, 9.188, 18.547], [8.233, 7.89, 20.139], [4.492, 9.101, 18.366], [1.414, 4.236, 23.852], [3.163, 6.637, 21.845], [4.915, 1.428, 23.805], [3.535, 1.57, 14.963], [8.413, 6.675, 23.796], [4.946, 1.716, 16.363], [6.581, 6.861, 19.692], [10.163, 3.912, 22.037], [4.912, 8.047, 22.327], [1.413, 2.798, 22.325], [10.162, 5.384, 23.425], [0.437, 5.097, 17.656], [6.788, 1.334, 19.66], [4.645, 10.086, 16.624], [4.911, 2.797, 22.329], [6.66, 1.389, 21.845], [10.002, 8.148, 15.232], [2.525, 10.225, 14.852], [10.248, 2.114, 12.403], [10.445, 10.057, 18.898], [3.712, 8.842, 13.839], [6.716, 9.498, 15.974], [1.348, 3.222, 17.851], [6.632, 5.346, 14.993], [3.277, 3.66, 14.375], [4.968, 3.963, 18.457], [2.198, 6.871, 13.131], [4.977, 3.676, 15.942], [3.572, 5.718, 14.935], [1.626, 7.707, 20.078], [1.934, 3.843, 15.903], [9.944, 7.653, 17.885], [1.096, 6.786, 15.351], [6.468, 8.361, 18.086], [1.189, 0.002, 13.253]]}, "structure_after_r2SCAN": {"cell_angstrom": [10.5, 10.5, 29.0], "elements": "O Si O Si O O O Si O O Si Si O O Si Si O Si O Si O O O O O O Si O O Si Si O Si O O O O O O O O O Si O Si Si Si Si O O O O O O O O Si Si O O O O Si Si O O Si O O O O Si O O Hf O Hf O O O O O O O Hf Hf O Hf O O O O O O O O O O O Hf O Hf O O O Hf Hf O Hf O Hf O O O O Hf O O O O O Hf Hf Hf O Hf O Hf O O O O O Hf Hf O Hf Hf Hf O Hf O Hf O Yb Yb O O O Yb Yb Sr Yb Yb Sr O O O O O O O O", "tags": "1001101011100111000101100011100111001000000110010111100010001011001111101211211111111112221221112222222121112221222121212221111122212112222111221111111111111111111", "positions_angstrom": [[5.458, 1.127, 11.918], [8.084, 5.656, 6.568], [2.458, 1.23, 7.764], [1.036, 1.187, 12.083], [4.292, 6.207, 9.934], [4.621, 7.228, 5.473], [2.378, 3.244, 9.804], [8.967, 0.831, 7.152], [6.644, 5.512, 11.411], [4.906, 7.066, 12.434], [2.784, 3.491, 11.346], [7.81, 8.662, 6.77], [7.625, 8.585, 8.403], [8.767, 7.147, 10.616], [5.494, 6.613, 10.993], [6.632, 9.205, 9.529], [8.011, 5.58, 8.197], [2.859, 3.557, 5.735], [8.404, 7.239, 6.241], [7.8, 4.322, 11.475], [5.014, 1.647, 7.211], [7.25, 10.156, 10.689], [7.056, 2.996, 11.016], [6.356, 9.006, 6.138], [0.539, 3.223, 7.933], [4.599, 8.04, 7.937], [5.552, 2.459, 11.02], [8.98, 4.66, 10.425], [5.779, 7.804, 14.874], [5.016, 5.669, 5.887], [3.93, 6.607, 8.363], [6.056, 7.945, 10.316], [1.187, 7.408, 9.21], [2.351, 4.719, 12.249], [9.648, 1.973, 6.204], [4.716, 5.544, 7.465], [1.054, 0.768, 10.48], [10.43, 6.488, 8.921], [6.643, 5.344, 5.803], [5.637, 10.237, 8.726], [2.336, 6.854, 8.121], [2.965, 3.714, 7.347], [6.07, 1.26, 8.358], [8.305, 3.829, 12.959], [5.101, 8.308, 13.523], [10.417, 3.417, 6.414], [4.815, 8.59, 6.407], [9.959, 7.992, 11.395], [9.85, 0.458, 8.447], [9.775, 9.489, 10.791], [6.527, 1.295, 15.323], [2.34, 2.178, 12.203], [1.01, 7.4, 10.877], [3.967, 4.629, 5.14], [7.546, 1.38, 7.711], [0.984, 8.976, 9.012], [6.763, 0.18, 12.152], [3.644, 0.997, 6.622], [3.87, 9.921, 6.192], [9.304, 4.615, 6.183], [4.436, 3.504, 11.512], [1.226, 3.705, 5.432], [9.002, 5.986, 9.475], [8.924, 2.26, 13.266], [8.76, 9.914, 6.365], [3.258, 1.998, 5.376], [0.152, 10.221, 9.644], [6.251, 9.447, 13.079], [5.422, 2.21, 9.46], [7.936, 1.035, 12.808], [9.983, 7.908, 12.963], [2.073, 2.758, 8.299], [8.081, 4.12, 16.289], [2.977, 9.299, 21.777], [8.102, 2.178, 16.48], [8.159, 0.167, 19.923], [1.224, 8.185, 22.063], [2.746, 5.006, 18.234], [9.796, 2.234, 17.674], [3.34, 2.341, 17.741], [7.143, 5.767, 18.154], [7.356, 0.506, 17.704], [4.746, 2.731, 19.958], [8.506, 6.688, 15.478], [3.166, 1.388, 19.503], [3.024, 6.577, 19.524], [6.232, 2.6, 17.723], [9.975, 0.272, 23.166], [8.224, 4.369, 23.592], [4.723, 4.369, 23.599], [8.551, 9.524, 16.186], [8.226, 1.563, 23.54], [1.227, 9.623, 23.589], [4.537, 8.071, 19.866], [9.214, 2.075, 14.809], [2.93, 7.617, 17.655], [9.974, 9.299, 21.776], [8.224, 9.621, 23.591], [4.724, 6.812, 23.542], [2.976, 5.519, 23.168], [9.972, 1.522, 21.581], [2.977, 0.268, 23.168], [1.222, 6.813, 23.534], [8.197, 2.722, 19.929], [1.221, 1.565, 23.538], [9.749, 1.437, 19.549], [2.138, 5.909, 16.305], [1.249, 2.326, 19.732], [6.475, 0.27, 23.168], [2.977, 4.049, 21.777], [8.223, 2.934, 22.066], [1.142, 9.444, 16.132], [6.471, 4.05, 21.778], [2.976, 1.522, 21.586], [4.725, 9.62, 23.595], [8.906, 5.783, 17.126], [6.469, 6.773, 21.586], [4.921, 0.262, 19.286], [6.472, 9.301, 21.776], [2.536, 10.178, 18.645], [9.974, 6.771, 21.581], [8.223, 8.184, 22.065], [6.473, 5.518, 23.17], [1.03, 8.805, 18.054], [4.852, 5.647, 19.627], [8.413, 9.311, 18.341], [8.053, 8.003, 19.892], [4.31, 9.233, 18.15], [1.228, 4.371, 23.591], [2.976, 6.772, 21.584], [4.728, 1.563, 23.544], [3.405, 1.704, 14.816], [8.226, 6.81, 23.535], [4.82, 1.842, 16.197], [6.391, 7.011, 19.438], [9.976, 4.047, 21.776], [4.725, 8.182, 22.067], [1.226, 2.933, 22.064], [9.976, 5.519, 23.165], [0.268, 5.205, 17.474], [6.608, 1.455, 19.44], [4.45, 10.212, 16.387], [4.724, 2.932, 22.068], [6.473, 1.524, 21.584], [9.888, 8.283, 15.128], [2.526, 10.298, 14.79], [10.225, 2.136, 12.309], [10.266, 10.177, 18.694], [3.637, 8.926, 13.639], [6.567, 9.641, 15.794], [1.183, 3.333, 17.644], [6.503, 5.449, 14.867], [3.165, 3.775, 14.265], [4.817, 4.111, 18.237], [2.098, 6.978, 13.07], [4.841, 3.792, 15.768], [3.441, 5.841, 14.841], [1.447, 7.833, 19.851], [1.77, 3.98, 15.72], [9.791, 7.785, 17.662], [0.961, 6.906, 15.204], [6.277, 8.513, 17.873], [1.187, 0.03, 13.16]]}, "run_times": ["melt and quench of 2 cells with the learned potential PET-MAD, 64 runs (163 atoms): 2,283 to 5,986 s each on 4 vCPUs (AMD EPYC, Intel Xeon).", "r²SCAN relaxation in VASP, 127 runs (163 atoms): 1,312 to 5,011 s each on 16 vCPUs (AMD EPYC, Intel Xeon).", "HSE06 single point in VASP, 4 runs (163 atoms): 970 to 1,998 s each on 16 vCPUs (AMD EPYC)."]}